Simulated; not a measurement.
{"formula": "Pr3CCl5", "space_group": "C2/c", "property": "orbital make-up of the electronic states", "method": {"name": "r²SCAN+rVV10, with Löwdin's projections of the states", "program": "our DFT code", "known_error": "In our tests on 61 crystals, our DFT code and VASP agreed within 0.05 eV on a centre and 1 point on a share nine times in ten, but another choice of orbitals often changes a share by 10 to 60% of itself, and typically moves a centre by 0.1 eV, or by 0.3 for an early metal's d and 0.7 for a metal's p."}, "notes": ["Our DFT code projects the states on free atoms' orbitals, made orthogonal by Löwdin's method, and our own script averages over energy, so counts and shares are approximate.", "A shell's centre is the mean energy of the middle 80% of its filled states, over all its element's atoms, and its marks are the means around their 10% and 90% points. Its count includes its share of the bonds, so a formally empty shell has one too.", "Energies are from the valence-band top, and states are counted down to −17 eV. A shell may have gaps between its marks, so its centre is a mean and needn't be a level. Weight in a distant band can pull a mark far out, and the centre too.", "The shares of the highest filled and the lowest empty state are means over any states that are degenerate with them. Those within 0.3 eV can differ, since a flatter band nearby can outweigh that state.", "The rest of the states lies in shells that aren't named, such as most elements' outer s, or in no orbital, as between the atoms. Most metals' empty p shells aren't projected on, so their neighbours' counts and shares take in part of that weight.", "The d shell of Pr is wide enough to take in part of the neighbours' states, so its weight in the filled states can be too high.", "The remaining notes are on the crystal's structure and ground state.", "Pr is calculated as trivalent, with its 4f electrons held in the core, so their moment and levels are left out. Its PAW file is pslibrary's, regenerated with an added f projector that was set by agreement with VASP.", "The gap in r²SCAN+rVV10 is usually too narrow, but the 4f levels that are left out, above all Pr's and Tb's, can really lie inside a wide gap, and make the real one narrower still."], "caution": "The crystal's structure or ground state is in some doubt; see the notes after the results.", "structure": {"cell": {"a": 13.902, "b": 8.658, "c": 15.754, "beta": 97.13}, "sites": [["Pr", "8f", 0.1266, 0.0896, 0.4365], ["Pr", "8f", 0.1412, 0.3553, 0.9531], ["Pr", "8f", 0.2149, 0.3748, 0.2045], ["C", "8f", 0.2302, 0.1181, 0.9291], ["Cl", "8f", 0.0197, 0.1363, 0.5821], ["Cl", "8f", 0.0225, 0.3786, 0.0999], ["Cl", "8f", 0.1257, 0.0904, 0.2539], ["Cl", "8f", 0.1312, 0.3488, 0.7625], ["Cl", "8f", 0.2397, 0.3604, 0.4044]], "relaxed_in": "r²SCAN+rVV10", "starting_structure": "a calculated one from the Materials Project"}, "values": {"filled_shells": {"Pr 5d": {"electrons_per_atom": 1.8, "centre_eV": null, "lower_mark_eV": null, "upper_mark_eV": -0.2}, "C 2p": {"electrons_per_atom": 3.1, "centre_eV": -0.46, "lower_mark_eV": -0.9, "upper_mark_eV": -0.1}, "Cl 3p": {"electrons_per_atom": 5.4, "centre_eV": -4.05, "lower_mark_eV": -5.0, "upper_mark_eV": -3.1}}, "shares_within_0.3_eV_of_the_valence_band_top_percent": {"C 2p": 52, "Pr 5d": 35, "Cl 3p": 7, "the rest": 5}, "shares_within_0.3_eV_of_the_conduction_band_bottom_percent": {"Pr 5d": 82, "Cl 3p": 6, "C 2p": 3, "the rest": 9}, "shares_of_the_highest_filled_state_percent": {"C 2p": 53, "Pr 5d": 34, "Cl 3p": 9, "the rest": 4}, "shares_of_the_lowest_empty_state_percent": {"Pr 5d": 84, "Cl 3p": 5, "C 2p": 3, "the rest": 8}}, "ground_state": {"method": "r²SCAN+rVV10", "program": "our DFT code", "energy_above_hull_meV_per_atom": 15, "magnetic_order_without_4f_moments": "none"}, "notes_on_the_results": {"notes": ["Part of Pr 5d lies far down, among the s bands, which pull its lower mark down to −10.6 eV, and can pull its centre too, which comes out at −3.10 eV, so neither is given as a value.", "The remaining notes are on the crystal's structure and ground state.", "Learned potentials relaxed some other structures of this formula and put them higher, and DFT didn't calculate them, so one may still be lower."]}, "run_times": {"this_property": ["Our DFT code, r²SCAN+rVV10 single point with density of states (36 atoms, 48 k-points, 256-point k-mesh for the density of states): 3.4 min on 16 vCPUs (AMD EPYC)."]}}